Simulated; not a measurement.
{"material": "amorphous SiO₂/largely crystalline HfO₂ with an oxide layer of 75% Pb and 25% Cs", "family": "dipole layers between amorphous silica and largely crystalline hafnia", "design": {"dopant": "Cs", "codopant": "Pb", "share": 75}, "added_cations_1e14_per_cm2": {"Cs": 1.81, "Pb": 5.44}, "method": "Learned potentials made this structure. NEP89 quenched the two films, and PET-MAD relaxed them, and then, with every mass set to 25 u, melted the middle of the stack at 5000 K, held it at 3200 K for 4.5 ps, cooled it to 1400 K in 9 ps and then to 100 K, and relaxed it. r²SCAN at 500 eV (PAW, Γ point, dipole correction) then relaxed it for up to 12 steps, towards 0.12 eV/Å. Atoms tagged 0 stayed where the potentials put them, and those tagged 2 moved as one body. The undoped stacks' and crystalline oxides' values were calculated beforehand in the DFT code, with the same PAW files. A threshold shift is the vacuum step of a blank, which is the same stack with a layer of HfO₂, less this stack's.", "check_against_measurements": "This method missed its check: for six elements, differences between mean shifts were 0.32 V off, where 0.25 was allowed and predicting no change gives 0.44. That supports a large change's direction, and not its size. The other quantities are unchecked. No measured shift was compared for Cs. No measured shift was compared for Pb.", "limits": "There is no silicon channel, gate metal or fixed charge, and the layer was put at the interface by hand. The potentials have no explicit long-range electrostatics. PET-MAD's energies favour large dipoles more than r²SCAN's do, so it probably exaggerates differences between layers. The slab's free faces can set its gap. The melt's height is fixed by an assumed volume for each oxide, which the added thickness mostly repeats.", "note": "This is one small glass. Its step scatters from glass to glass by 0.6 to 1.2 V, depending on the layer, so only the mean of many is a prediction. A state's shares are as the DFT code divides it among the atoms, and another division would give other shares.", "zero_of_the_shifts": "The blank only adds HfO₂ to HfO₂, which should shift nothing, yet its vacuum step lies 0.26 ± 0.05 V from that of the stack with no layer, for an unknown cause. So the zero of these shifts is unsure by about that much, and those from the blank were mostly more negative than the measured ones.", "threshold_shift_of_all_cells_V": {"mean": -1.32, "standard_error": 0.08, "cells": 127, "mean_from_the_stack_with_no_layer": -1.052}, "r2SCAN": {"vacuum_step_hafnia_less_silica_eV": 0.317, "slab_gap_eV": 2.983, "highest_filled_state_shares": {"Si": 0.0, "O": 0.71, "Hf": 0.04, "Pb": 0.25, "Cs": 0.0}, "lowest_empty_state_shares": {"Si": 0.02, "O": 0.41, "Hf": 0.05, "Pb": 0.51, "Cs": 0.01}, "threshold_shift_V": -1.861, "largest_force_left_eV_per_angstrom": 0.092, "dopants": {"Cs": {"effective_coordination_number": 6.18, "oxygen_bond_angstrom": 3.216, "share_of_its_oxygens_on_Si": 0.69, "share_of_its_oxygens_on_Hf": 0.31}, "Pb": {"effective_coordination_number": 3.86, "oxygen_bond_angstrom": 2.325, "share_of_its_oxygens_on_Si": 0.45, "share_of_its_oxygens_on_Hf": 0.59}}, "Si_O_Si_bridges": 44, "oxygens_on_one_Si": 8, "O_O_bonds": 0}, "structure_from_the_learned_potentials": {"cell_angstrom": [10.5, 10.5, 30.0], "elements": "Si O Si Si Si O O O O Si O O Si O O O O O Si O O Si O O Si Si O Si O Si O O O O Si O O Si O Si O O O Si Si O Si Si Si O Si O O O Si O O O O O O O O Si O O O O O Si O O Hf O Hf O O O O O O Hf O O O Hf Hf O Hf O O Hf Hf Hf O O Hf O Hf O O Hf Hf Hf O Hf O O O Hf O O Hf Hf Hf O O O O O O Hf O O Hf O O O O O O O O O O Hf O O Hf Hf O O O O Pb Cs Pb Cs O O O O Pb O O Pb Pb O Pb", "tags": "000010011100010000011100110110011101101110000110110000111001101111001000221212122212212122222111211121122122221122122121122111222221111112111111111111111111111", "positions_angstrom": [[8.664, 9.329, 6.315], [10.185, 8.838, 6.254], [7.684, 6.596, 6.168], [7.259, 2.282, 8.594], [8.023, 8.671, 11.667], [2.057, 10.131, 6.236], [5.978, 1.662, 7.8], [0.439, 4.934, 10.014], [4.446, 7.15, 12.068], [2.739, 2.369, 9.152], [9.453, 3.037, 5.321], [3.985, 9.291, 7.711], [4.941, 5.082, 6.341], [10.291, 0.003, 9.622], [10.035, 4.465, 7.57], [1.264, 8.725, 8.299], [8.048, 9.364, 7.835], [1.68, 3.224, 8.367], [7.469, 8.053, 8.634], [4.276, 9.562, 13.101], [3.605, 7.265, 9.544], [0.171, 7.827, 12.316], [6.226, 5.941, 5.825], [8.746, 0.332, 5.704], [5.243, 4.311, 9.227], [3.954, 6.3, 10.802], [8.416, 2.32, 7.478], [9.164, 0.725, 10.521], [4.134, 3.143, 9.438], [5.539, 1.998, 6.254], [4.389, 0.881, 5.984], [7.909, 8.051, 10.172], [0.373, 8.2, 10.738], [7.868, 1.382, 9.79], [3.386, 0.126, 7.025], [1.956, 2.173, 10.558], [0.497, 6.214, 12.394], [2.026, 5.938, 6.188], [9.028, 7.772, 12.537], [5.039, 8.659, 12.043], [6.745, 3.684, 9.223], [6.88, 1.986, 5.331], [7.811, 8.13, 5.566], [4.512, 8.522, 9.012], [0.859, 4.606, 8.484], [9.878, 1.939, 11.352], [0.914, 2.198, 11.82], [1.22, 8.806, 6.678], [1.157, 5.107, 11.462], [5.202, 5.295, 10.502], [9.922, 4.499, 5.941], [8.8, 5.603, 5.546], [1.813, 5.718, 7.789], [5.887, 7.891, 8.493], [9.45, 3.604, 16.607], [0.933, 3.749, 12.339], [6.613, 8.584, 12.43], [4.932, 5.23, 7.944], [3.539, 5.602, 5.723], [2.34, 9.923, 10.436], [1.524, 1.203, 12.902], [0.9, 5.006, 5.425], [4.962, 9.25, 10.464], [1.009, 9.362, 9.785], [8.531, 10.204, 11.608], [0.248, 4.567, 16.232], [4.967, 3.49, 6.03], [1.839, 7.519, 5.935], [0.91, 8.668, 13.397], [8.409, 1.913, 5.907], [7.998, 6.759, 7.782], [3.024, 1.074, 8.269], [6.262, 5.215, 23.153], [7.374, 3.465, 22.863], [4.507, 10.465, 20.475], [10.095, 10.463, 22.665], [0.373, 1.686, 20.944], [7.704, 1.716, 24.677], [5.922, 3.52, 18.892], [4.896, 1.712, 24.629], [10.094, 3.458, 22.661], [3.598, 10.462, 24.252], [3.449, 8.679, 20.849], [2.126, 10.462, 22.86], [7.376, 10.467, 22.863], [2.087, 8.638, 19.336], [1.01, 1.712, 23.142], [3.493, 5.245, 20.873], [1.012, 8.712, 23.145], [2.454, 8.713, 24.675], [2.453, 1.715, 24.668], [8.85, 3.462, 24.25], [1.012, 5.211, 23.143], [10.027, 3.555, 20.545], [9.603, 0.132, 15.433], [8.752, 8.69, 20.703], [6.263, 8.716, 23.151], [6.039, 5.189, 20.971], [9.87, 6.948, 20.54], [8.785, 5.25, 20.819], [4.846, 10.465, 22.669], [4.674, 6.967, 20.542], [2.093, 5.292, 19.406], [8.849, 10.465, 24.252], [7.706, 5.214, 24.679], [9.226, 0.226, 17.418], [10.148, 1.713, 24.621], [4.896, 5.214, 24.628], [2.124, 6.962, 22.861], [6.26, 1.716, 23.152], [8.498, 6.85, 18.975], [2.225, 2.041, 15.905], [3.598, 6.962, 24.253], [3.596, 3.462, 24.252], [10.039, 10.348, 20.553], [10.093, 6.961, 22.661], [4.896, 8.712, 24.625], [3.288, 3.832, 18.773], [2.453, 5.212, 24.674], [0.65, 3.912, 18.989], [3.525, 1.721, 20.489], [8.852, 6.963, 24.253], [7.706, 8.719, 24.678], [0.343, 9.953, 18.668], [4.54, 3.462, 20.447], [0.677, 6.937, 18.898], [4.845, 6.963, 22.668], [10.148, 5.211, 24.618], [4.845, 3.463, 22.669], [2.125, 3.464, 22.856], [10.148, 8.708, 24.621], [8.525, 0.493, 19.456], [5.987, 8.663, 21.024], [8.285, 3.124, 19.698], [3.234, 10.104, 18.749], [7.253, 8.606, 19.302], [0.803, 5.32, 21.058], [7.374, 6.966, 22.868], [6.928, 1.73, 19.061], [7.366, 5.059, 19.351], [7.398, 1.247, 17.088], [0.802, 8.693, 20.985], [6.022, 1.706, 20.946], [3.233, 6.995, 18.928], [7.776, 1.362, 14.844], [8.109, 4.706, 12.471], [9.645, 6.719, 17.017], [5.011, 9.389, 16.307], [5.943, 10.341, 19.027], [8.702, 3.274, 15.175], [9.88, 2.215, 17.346], [6.042, 6.944, 19.02], [2.112, 3.983, 15.182], [8.498, 4.673, 17.478], [2.719, 5.356, 11.198], [1.982, 1.922, 18.259], [3.605, 0.69, 11.766], [8.083, 9.057, 17.517], [1.309, 10.382, 14.844]]}, "structure_after_r2SCAN": {"cell_angstrom": [10.5, 10.5, 30.0], "elements": "Si O Si Si Si O O O O Si O O Si O O O O O Si O O Si O O Si Si O Si O Si O O O O Si O O Si O Si O O O Si Si O Si Si Si O Si O O O Si O O O O O O O O Si O O O O O Si O O Hf O Hf O O O O O O Hf O O O Hf Hf O Hf O O Hf Hf Hf O O Hf O Hf O O Hf Hf Hf O Hf O O O Hf O O Hf Hf Hf O O O O O O Hf O O Hf O O O O O O O O O O Hf O O Hf Hf O O O O Pb Cs Pb Cs O O O O Pb O O Pb Pb O Pb", "tags": "000010011100010000011100110110011101101110000110110000111001101111001000221212122212212122222111211121122122221122122121122111222221111112111111111111111111111", "positions_angstrom": [[8.664, 9.329, 6.315], [10.185, 8.838, 6.254], [7.684, 6.596, 6.168], [7.259, 2.282, 8.594], [8.068, 8.627, 11.653], [2.057, 10.131, 6.236], [5.978, 1.662, 7.8], [0.424, 4.919, 10.01], [4.366, 7.182, 12.054], [2.738, 2.369, 9.155], [9.453, 3.037, 5.321], [3.985, 9.291, 7.711], [4.941, 5.082, 6.341], [10.298, -0.02, 9.638], [10.035, 4.465, 7.57], [1.264, 8.725, 8.299], [8.048, 9.364, 7.835], [1.68, 3.224, 8.367], [7.469, 8.053, 8.634], [4.413, 9.6, 13.078], [3.6, 7.263, 9.519], [0.252, 7.807, 12.302], [6.226, 5.941, 5.825], [8.746, 0.332, 5.704], [5.24, 4.317, 9.235], [3.933, 6.305, 10.788], [8.416, 2.32, 7.478], [9.154, 0.706, 10.515], [4.136, 3.144, 9.435], [5.539, 1.998, 6.254], [4.389, 0.881, 5.984], [7.969, 8.02, 10.148], [0.422, 8.159, 10.713], [7.864, 1.362, 9.768], [3.386, 0.126, 7.025], [1.943, 2.156, 10.539], [0.534, 6.19, 12.389], [2.026, 5.938, 6.188], [9.109, 7.789, 12.53], [5.078, 8.642, 12.012], [6.742, 3.687, 9.209], [6.88, 1.986, 5.331], [7.811, 8.13, 5.566], [4.512, 8.522, 9.012], [0.859, 4.606, 8.484], [9.856, 1.937, 11.326], [0.893, 2.176, 11.798], [1.22, 8.806, 6.678], [1.163, 5.074, 11.457], [5.201, 5.317, 10.497], [9.922, 4.499, 5.941], [8.8, 5.603, 5.546], [1.813, 5.718, 7.789], [5.887, 7.891, 8.493], [9.294, 3.513, 16.23], [0.959, 3.716, 12.327], [6.646, 8.424, 12.368], [4.932, 5.23, 7.944], [3.539, 5.602, 5.723], [2.38, 9.911, 10.405], [1.471, 1.117, 12.825], [0.9, 5.006, 5.425], [4.99, 9.249, 10.445], [1.032, 9.351, 9.793], [8.494, 10.183, 11.581], [0.094, 4.474, 15.876], [4.967, 3.49, 6.03], [1.839, 7.519, 5.935], [1.062, 8.644, 13.326], [8.409, 1.913, 5.907], [7.998, 6.759, 7.782], [3.024, 1.074, 8.269], [6.017, 5.1, 22.74], [7.129, 3.35, 22.449], [4.284, 10.35, 20.07], [9.85, 10.348, 22.252], [0.141, 1.569, 20.522], [7.459, 1.601, 24.263], [5.698, 3.41, 18.47], [4.65, 1.598, 24.215], [9.849, 3.343, 22.248], [3.353, 10.348, 23.838], [3.212, 8.565, 20.444], [1.881, 10.347, 22.446], [7.13, 10.352, 22.45], [1.867, 8.527, 18.929], [0.765, 1.597, 22.729], [3.25, 5.131, 20.457], [0.767, 8.598, 22.731], [2.209, 8.599, 24.261], [2.208, 1.6, 24.255], [8.605, 3.348, 23.836], [0.767, 5.096, 22.73], [9.795, 3.442, 20.144], [9.391, 0.034, 15.043], [8.527, 8.575, 20.3], [6.018, 8.602, 22.738], [5.798, 5.076, 20.543], [9.64, 6.83, 20.142], [8.548, 5.133, 20.409], [4.601, 10.35, 22.255], [4.444, 6.853, 20.125], [1.858, 5.192, 18.993], [8.604, 10.35, 23.838], [7.461, 5.099, 24.266], [8.996, 0.106, 17.027], [9.903, 1.599, 24.208], [4.651, 5.099, 24.214], [1.879, 6.848, 22.448], [6.015, 1.601, 22.739], [8.267, 6.74, 18.58], [2.172, 2.006, 15.626], [3.353, 6.847, 23.84], [3.351, 3.348, 23.838], [9.811, 10.231, 20.15], [9.848, 6.847, 22.248], [4.651, 8.597, 24.211], [3.062, 3.753, 18.317], [2.208, 5.098, 24.26], [0.42, 3.801, 18.592], [3.296, 1.625, 20.06], [8.607, 6.848, 23.839], [7.461, 8.604, 24.265], [0.114, 9.839, 18.248], [4.319, 3.368, 20.027], [0.445, 6.836, 18.482], [4.6, 6.848, 22.255], [9.903, 5.096, 24.205], [4.6, 3.348, 22.256], [1.88, 3.35, 22.443], [9.903, 8.593, 24.207], [8.293, 0.375, 19.059], [5.75, 8.55, 20.607], [8.064, 3.002, 19.286], [3.018, 9.992, 18.348], [7.033, 8.502, 18.919], [0.567, 5.217, 20.641], [7.129, 6.851, 22.455], [6.701, 1.622, 18.657], [7.15, 4.936, 18.94], [7.176, 1.13, 16.688], [0.572, 8.582, 20.568], [5.781, 1.598, 20.524], [3.014, 6.888, 18.508], [7.579, 1.298, 14.472], [8.077, 4.836, 12.446], [9.406, 6.659, 16.637], [4.849, 9.148, 16.039], [5.728, 10.225, 18.634], [8.551, 3.201, 14.789], [9.678, 2.09, 16.925], [5.813, 6.852, 18.602], [2.164, 4.038, 15.242], [8.304, 4.566, 17.076], [2.72, 5.32, 11.141], [1.758, 1.78, 17.988], [3.583, 0.696, 11.812], [7.881, 8.923, 17.108], [1.172, 10.424, 14.809]]}, "run_times": ["melt and quench of 2 cells with the learned potential PET-MAD, 64 runs (159 atoms): 3,173 to 6,071 s each on 4 vCPUs (AMD EPYC).", "r²SCAN relaxation, 127 runs (159 atoms): 117 to 1,198 s each on 16 vCPUs (AMD EPYC, Intel Xeon).", "HSE06 single point, 4 runs (159 atoms): 474 to 796 s each on 16 vCPUs (AMD EPYC, Intel Xeon)."]}